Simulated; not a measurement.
{"formula": "FeCl2", "space_group": "R-3m", "property": "the electronic and static permittivities, Born charges and optical vibrations at Γ", "method": {"name": "the dielectric response, starting from the crystal as relaxed in HSE06+D3", "program": "our DFT code", "run_in": "HSE06+D3", "as_run": ["Our DFT code calculated the response to a field and the vibrations at Γ by perturbation theory in HSE06+D3, for the relaxed crystal, in its magnetic order and averaged over that order's domains. The force constants come from a coarser k-mesh than usual, on which soft polar vibrations come out too soft."], "by_quantity": ["birefringence: HSE06+D3, of the electrons alone, at long wavelengths; in size", "refractive index: HSE06+D3, of the electrons alone, at long wavelengths"], "in_general": "Perturbation theory gives the electronic permittivity and, except in most magnets, the Born charges. Where it can't take the ground state's functional, another stands in. Harmonic vibrations give the ions' part. Against measurements, r²SCAN's electronic permittivity was typically 5% off (HSE06's 2%), at worst 31% high or 66% low, and the top frequency 3%. Across 120 crystals, r²SCAN's static permittivity was typically 4% off below 20, and 21% above. Our DFT code gives the electrons' response and force constants. A repeat uses VASP. Our own scripts take slopes where runs give only forces or Berry phases, impose symmetry and sum rules, find the modes, and apply Gonze and Lee's formulas."}, "notes": ["Our DFT code calculated the response to a field and the vibrations at Γ by perturbation theory in HSE06+D3, for the relaxed crystal, in its magnetic order and averaged over that order's domains. The force constants come from a coarser k-mesh than usual, on which soft polar vibrations come out too soft."], "caution": "Some of these results are doubtful; see the notes after them.", "values": {"electronic_permittivity": 3.41, "static_permittivity": 6.2, "refractive_index": 1.846, "birefringence": 0.183, "lowest_optical_vibration_at_Γ_in_cm⁻¹": 149, "highest_vibration_at_Γ_without_the_longitudinal_shift_in_cm⁻¹": 266, "highest_vibration_at_Γ_with_the_longitudinal_shift_in_cm⁻¹": 296}, "structure": {"cell": {"a": 3.559, "c": 17.224}, "sites": [["Fe", "3a", 0, 0, 0], ["Cl", "6c", 0, 0, 0.2538]], "relaxed_in": "HSE06+D3", "starting_structure": "a calculated one from the Materials Project"}, "notes_on_the_results": {"notes": ["Electronic permittivity ε∞, with the ions held: 3.63 in the plane of a and b and 2.97 along c, with a mean of 3.41. Well below the gap and above the vibrations, the mean gives a refractive index of 1.846, and the birefringence is 0.183, with the lower index for a field along c.", "Born charges in e, as means over directions: Fe +2.11 (principal values +1.42, +2.46 and +2.46), Cl −1.06 (principal values −1.23, −1.23 and −0.71).", "Static permittivity, with the ions free and the cell held: 7.47 in the plane of a and b and 3.68 along c, with a mean of 6.21. Of the 2.80 that the ions add to the mean, 2.56 comes from the vibration at 199 cm⁻¹ (kinetic energy 56% Fe and 44% Cl) and 0.24 from that at 266 cm⁻¹ (56% Fe and 44% Cl). The polar vibrations' mean frequency, weighted by what each adds and taken over inverse squares, is 202 cm⁻¹.", "Optical vibrations at Γ, without the longitudinal shift, in cm⁻¹: 149 (×2), 199* (×2), 255, 266*. Those marked * are infrared-active. The lowest one's kinetic energy is 100% Cl, and the highest one's 56% Fe and 44% Cl. With the field that a long polar wave brings, the highest frequency in any direction is 296 cm⁻¹."], "on_the_method": {"caveats": ["D3's coefficients change steeply with this crystal's size, which may have given it a false cell, energy, modulus or magnetic order."]}}, "run_times": {"this_calculation": ["Our DFT code, HSE06+D3 DFPT Γ-point phonons with their ground state (12 atoms, 20 k-points, spin-polarised): 86 min on 32 vCPUs (Intel Xeon).", "Our DFT code, HSE06 single point (12 atoms, 36 k-points, spin-polarised): 3.0 min on 16 vCPUs (AMD EPYC).", "Our DFT code, HSE06 DFPT permittivity and Born charges with their ground state (12 atoms, 36 k-points, spin-polarised): 18 min on 32 vCPUs (Intel Xeon).", "Together these used 56 vCPU-hours."]}}